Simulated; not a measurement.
{"formula": "Ac4CoBr5", "space_group": "Immm", "property": "electric field gradients and quadrupole couplings", "method": {"name": "r²SCAN+rVV10", "program": "dft", "known_error": "In our tests on 74 crystals, none a known magnet or with a U, 83 quadrupole couplings lay typically 10% from the measured ones, but small ones can be far off, and in four salts with nearly degenerate d orbitals Fe's Mössbauer splittings were mostly 1.6 to 3 times too large."}, "notes": ["The gradients are for atoms at rest. Vzz is the tensor's principal value of largest size. A coupling is the size of eQVzz/h, for the isotope's tabulated quadrupole moment Q (Stone, IAEA, INDC(NDS)-0833, 2021). A site's number counts its element's sites in the structure's order.", "We haven't compared a gradient at Ac1 and Ac2 with measurement, so the known error doesn't cover it.", "The gradients are those of the magnetic state, whose order, uneven filling of the orbitals or slight distortion can give a site a gradient or an asymmetry that the structure's symmetry forbids. Where it makes a site's atoms differ, the largest is given. An NQR line leaves out the hyperfine field of that order, which would split it.", "The values leave out spin–orbit coupling.", "The remaining notes are on the crystal's structure and ground state.", "Without a U, r²SCAN+rVV10 can turn an insulating oxide or halide with moments into a metal.", "r²SCAN+rVV10 can give a metal moments that are too large, or that the real one lacks, and can choose the wrong order."], "caution": "The crystal's structure or ground state is in some doubt; see the notes after the results.", "values": {"sites": {"Co": {"Vzz_1e21_V_per_m2": 3.85, "asymmetry": 0.33, "isotope": "59Co", "quadrupole_coupling_size_MHz": 39.1, "highest_NQR_line_MHz": 8.29}, "Ac1": {"Vzz_1e21_V_per_m2": 8.79, "asymmetry": 0.3}, "Ac2": {"Vzz_1e21_V_per_m2": -12.5, "asymmetry": 0.63}, "Br1": {"Vzz_1e21_V_per_m2": -8.14, "asymmetry": 0.3, "Vzz_axis": "along c", "isotope": "79Br", "quadrupole_coupling_size_MHz": 60.7, "highest_NQR_line_MHz": 30.8}, "Br2": {"Vzz_1e21_V_per_m2": 6.65, "asymmetry": 0.34, "Vzz_axis": "at 54° to its shortest bond (to Ac)", "isotope": "79Br", "quadrupole_coupling_size_MHz": 49.7, "highest_NQR_line_MHz": 25.3}}}, "structure": {"cell": {"a": 4.272, "b": 8.834, "c": 18.276}, "sites": [["Co", "2a", 0, 0, 0], ["Ac", "4h", 0, 0.2805, 0.5], ["Ac", "4i", 0, 0, 0.1646], ["Br", "2d", 0.5, 0, 0.5], ["Br", "8l", 0, 0.2225, 0.3281]], "relaxed_in": "r²SCAN+rVV10", "starting_structure": "a calculated one from the Alexandria database"}, "ground_state": {"method": "r²SCAN+rVV10", "program": "dft", "energy_above_hull_meV_per_atom": 54, "magnetic_order": "antiferromagnetic"}, "notes_on_the_results": {"notes": ["By Löwdin's projections, Br1's p orbital along the axis of Vzz holds 1.84 electrons, and the two across it 1.73 each on average; Br2's p orbital along the axis of Vzz holds 1.73 electrons, and the two across it 1.78 each on average. These counts move charge from anions to cations, so they compare only between sites with like neighbours, and to about 0.03 electron. In our tests an imbalance of under 0.2 electron followed the gradient poorly.", "At Co, Ac1 and Ac2, a coarser mesh of k-points may change the gradient by up to a quarter, or by 0.04 × 10²¹ V/m² where it is small.", "The remaining notes are on the crystal's structure and ground state.", "The crystal's relaxation moved far from the starting structure.", "The crystal's relaxation began in space group C2/m with 10 atoms in the primitive cell, and ended within 0.03 Å of the higher symmetry of space group Immm."]}, "run_times": {"this_property": ["r²SCAN+rVV10 single point with electric field gradients, 2 runs (20 atoms, spin-polarised): 4.7 min (288 k-points) and 6.1 min (135 k-points) on 16 vCPUs (Intel Xeon).", "r²SCAN+rVV10 single point (20 atoms, 135 k-points, spin-polarised): 5.3 min on 16 vCPUs (Intel Xeon).", "Together these used 4.3 vCPU-hours."]}}